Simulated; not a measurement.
{"material": "Pbam Ru₅Si₃(110) on P-6m2 NbN(10-11)", "family": "joints between two conductors", "design": {"substrate": "NbN P-6m2", "film": "Ru5Si3", "fit": 1}, "method": "One abrupt interface between two stoichiometric slabs in vacuum, at 0 K, with the film strained to the substrate. Indices are on the axes of each space group's standard setting. Each crystal was relaxed beforehand in r²SCAN+rVV10 in VASP. The learned potential PET-MAD ranked its faces and endings, and with D3 chose the arrangement, and but for magnetic metals and some other magnets set the film's thinning and inner displacements and each slab's far face, which DFT holds as they are. r²SCAN+rVV10 in our DFT code (PAW, 480 eV, dipole correction) relaxed up to 6 Å on each side of the interface, and the same atoms of each slab alone, for up to three pairs of endings. The values are those of the pair with the highest work of separation less the cost of its two cuts, which is the potential's less what the bare slabs gain in DFT.", "check_against_measurements": {"summary": "The works were compared with published values for 30 pairs. The 6 pairs of solid elements, whose values rest on estimated surface energies, were 0.27 J/m² off (root mean square), but the 24 of a metal on a carbide, nitride or boride, mostly measured as liquid drops and then raised by 28% (the median by which the solid metals' calculated surface energies exceed their liquids' measured surface tensions), were 1.3 J/m² too high on average, and their differences hardly beat predicting none (1.15 against 1.26 J/m²). The work functions of 41 faces, nearly all of elements, were 0.31 eV off, and 0.11 eV too low on average. Works between other compounds, and the distance, are unchecked. About a fifth of the library was added after this comparison: most of its magnets, ordered alloys and semimetals, every crystal of over 24 atoms, and those with Pr, Nd or a noble gas.", "properties": {"work of separation": {"bar": "missed, with an error in a change of 1.18 J/m², against a bar of 0.45 and 1.44 for predicting no change", "least_change_taken_as_resolved": "1.45 J/m²"}, "contact potential": {"bar": "missed, with an error in a change of 0.41 eV, against a bar of 0.30 and 0.82 for predicting no change", "least_change_taken_as_resolved": "0.45 eV"}}}, "warnings": ["Nothing tests how far the two crystals would react in time, or whether this interface could be grown. Other faces, endings or oxygen contents can give very different values."], "substrate": {"formula": "NbN", "space_group": "P-6m2", "lattice_lengths_A": [2.948, 2.948, 2.873], "face": "(10-11)", "cells_in_the_ending": 1, "outer_planes_before_relaxing": "Nb, N at 0.3 Å, Nb at 1.9 Å, N at 2.2 Å", "on_the_relaxed_bare_face": "each element's outermost atom lies at a depth of 0.0 Å for Nb and 0.3 Å for N", "bare_work_function_eV": 3.63}, "film": {"formula": "Ru5Si3", "space_group": "Pbam", "lattice_lengths_A": [5.232, 9.775, 4.016], "face": "(110)", "cells_in_the_ending": 1, "outer_planes_before_relaxing": "Ru₂, RuSi₂ at 0.4 Å, Ru at 0.6 Å, RuSi at 1.5 Å", "on_the_relaxed_bare_face": "each element's outermost atom lies at a depth of 0.0 Å for Ru and 0.2 Å for Si", "note": "The lattice lengths are the unstrained crystal's, and the bare levels the strained film's.", "bare_work_function_eV": 4.73}, "fit": "1 cell of Ru₅Si₃(110) on 4 of NbN(10-11), with [001] along [11-2-3], in 45.3 Å² and 104 atoms; the film is strained by +2.6% and −0.8% in the plane and −0.8% along its normal", "values": {"work_of_separation_J_per_m2": 4.58, "shortest_distance_across_A": 2.03, "contact_potential_eV": 1.1}, "standard_errors": {"work_of_separation_J_per_m2": 0.14, "contact_potential_eV": 0.06, "shortest_distance_across_A": 0.06}, "definitions": {"work_of_separation_J_per_m2": "The energy to part the interface into two relaxed slabs, with the film still strained.", "shortest_distance_across_A": "The shortest distance between an atom of the substrate and one of the film.", "contact_potential_eV": "The film's work function less the substrate's, on the bare faces that join.", "standard_errors": "Rough allowances for tied endings, a field in a slab, charge in r²SCAN's bands or a semimetal's gap on the k-mesh. They aren't statistical, and leave out the method's own error."}, "search": ["the learned potential PET-MAD, with D3's dispersion, relaxed 48 placings of 3 pairs of endings, and has a work of separation of 4.65 J/m² for this one", "NbN ends, before relaxing and in one cell of its face, in Nb, N at 0.3 Å, Nb at 1.9 Å, N at 2.2 Å", "Ru₅Si₃ ends, before relaxing and in one cell of its face, in Ru₂, RuSi₂ at 0.4 Å, Ru at 0.6 Å, RuSi at 1.5 Å"], "other_endings": ["in the same DFT with Ru₅Si₃ ending in Ru, Ru₂Si₂ at 0.5 Å, Ru at 1.1 Å, RuSi at 1.7 Å, which ranks 0.02 J/m² behind: contact potential +1.09 eV and work of separation 4.65 J/m², with a bare work function of 4.72 eV for Ru₅Si₃ and Ru–N nearest across (its joined cell's furthest atom, of Si, moved 0.35 Å)", "in the same DFT with Ru₅Si₃ ending in RuSi, Ru at 0.7 Å, Ru₂Si₂ at 1.2 Å, Ru at 1.8 Å, which ranks 0.26 J/m² behind: contact potential +1.23 eV and work of separation 4.30 J/m², with a bare work function of 4.86 eV for Ru₅Si₃ and Si–N nearest across (its joined cell's furthest atom, of Ru, moved 0.51 Å)", "another pair of endings ties with the first, in this ranking or in the potential's alone, so its values could have come first"], "bonding": "shortest distance across 2.03 Å (Si–N, the film's atom first); contacts within 1.17 times their covalent radii and 0.7 Å of both atoms' shortest: Si–N 2.2 per nm² at 2.03 Å, Ru–N 4.4 per nm² at 2.13–2.18 Å, Ru–Nb 22.1 per nm² at 2.62–3.26 Å, Si–Nb 8.8 per nm² at 2.62–3.16 Å", "structure": {"cell_A": [[-1.474, 3.843, 0.0], [-10.318, -3.843, 0.0], [0.0, 0.0, 40.32]], "symbols": "N Nb N Nb N Nb N Nb N Nb N Nb N Nb N Nb N Nb N Nb N Nb N Nb N Nb N Nb N Nb N Nb N Nb N Nb N Nb N Nb N Nb N Nb N Nb N Nb N Nb N Nb N Nb N Nb Si Ru Ru Si Ru Ru Si Ru Ru Si Ru Ru Si Si Ru Ru Si Ru Ru Si Ru Ru Si Ru Ru Si Ru Ru Si Si Ru Ru Si Ru Ru Si Ru Ru Si Ru Ru Si Ru Ru Si Si Ru Ru", "substrate_atoms": 56, "positions_from_the_learned_potential_A": [[-4.42, -0.96, 7.17], [-7.36, 1.41, 7.42], [-5.9, 0.85, 9.0], [-4.42, -0.81, 9.3], [-5.9, -1.31, 10.91], [-5.9, 0.9, 11.22], [-7.37, 0.39, 12.81], [-5.9, -1.24, 13.13], [-5.89, 2.09, 14.73], [-7.36, 0.46, 15.04], [-5.88, -0.06, 16.66], [-5.88, 2.15, 16.99], [-7.36, 1.61, 18.47], [-8.89, 0.04, 18.8], [-2.95, 2.88, 7.17], [-4.42, 1.41, 7.42], [-2.95, 0.85, 9.0], [-2.95, 3.04, 9.3], [-4.42, 2.54, 10.91], [-2.95, 0.9, 11.22], [-4.42, 0.39, 12.81], [-4.42, 2.6, 13.13], [-2.96, 2.09, 14.73], [-4.42, 0.45, 15.06], [-2.96, -0.03, 16.69], [-2.97, 2.16, 16.99], [-4.48, 1.71, 18.6], [-5.9, -0.11, 18.91], [-10.32, -0.96, 7.17], [-1.47, 1.41, 7.42], [-10.32, -3.0, 9.0], [-10.32, -0.81, 9.3], [-1.47, 2.54, 10.91], [-10.32, -2.94, 11.22], [-1.47, 0.39, 12.81], [-1.47, 2.6, 13.13], [-10.33, -1.75, 14.71], [-1.49, 0.45, 15.05], [-1.48, 3.8, 16.61], [-10.33, -1.69, 16.94], [-1.46, 1.69, 18.43], [-2.86, 0.11, 19.05], [-7.37, -0.96, 7.17], [-8.84, -2.44, 7.42], [-8.84, 0.85, 9.0], [-7.37, -0.81, 9.3], [-8.84, -1.31, 10.91], [-8.84, 0.9, 11.22], [-10.32, 0.39, 12.81], [-8.84, -1.24, 13.13], [-7.37, -1.75, 14.71], [-10.32, 0.46, 15.03], [-8.85, -0.04, 16.6], [-7.36, -1.68, 16.93], [-8.83, -2.15, 18.47], [-1.48, 3.83, 18.86], [-9.36, -2.01, 33.15], [-1.33, 0.97, 32.86], [-8.35, 0.54, 32.71], [-3.61, 0.12, 32.02], [-5.71, 1.53, 32.04], [-10.8, -0.37, 32.03], [-6.36, -0.91, 32.2], [-3.04, 2.52, 31.7], [-8.39, -1.67, 31.05], [-10.81, -2.56, 30.76], [-7.57, 0.84, 30.2], [-5.17, -0.46, 30.1], [-9.74, 0.03, 29.82], [-4.58, 1.95, 29.89], [-2.64, 0.48, 29.61], [-1.64, 3.05, 29.56], [-7.12, -1.19, 28.79], [-9.53, -2.08, 28.59], [-6.05, 1.39, 28.13], [-1.34, 0.97, 27.6], [-3.46, 2.37, 27.6], [-8.62, 0.45, 27.6], [-4.1, -0.07, 27.59], [-11.18, -0.49, 27.07], [-6.23, -0.85, 26.58], [-8.64, -1.77, 26.38], [-5.3, 1.71, 25.63], [-2.84, 0.42, 25.56], [-7.45, 0.88, 25.32], [-2.35, 2.8, 25.34], [-10.62, -2.48, 25.1], [-9.63, 0.08, 25.02], [-4.78, -0.28, 24.18], [-7.24, -1.24, 24.1], [-3.81, 2.21, 23.52], [-9.36, -2.01, 23.08], [-11.5, -0.59, 23.15], [-6.33, 1.32, 23.12], [-1.95, 0.72, 23.15], [-8.83, 0.35, 22.54], [-4.11, -0.16, 21.66], [-6.59, -0.7, 21.87], [-2.83, 2.51, 21.13], [-0.76, 1.16, 21.16], [-4.91, 1.72, 20.52], [-10.43, -0.35, 21.03], [-8.5, -1.83, 20.58], [-7.29, 1.37, 20.57]], "relaxed_positions_A": [[-4.42, -0.96, 7.17], [-7.36, 1.41, 7.42], [-5.9, 0.85, 9.0], [-4.42, -0.81, 9.3], [-5.9, -1.31, 10.91], [-5.9, 0.9, 11.22], [-7.37, 0.39, 12.81], [-5.9, -1.24, 13.13], [-5.89, 2.09, 14.73], [-7.36, 0.46, 15.03], [-5.88, -0.06, 16.65], [-5.87, 2.14, 16.97], [-7.34, 1.61, 18.46], [-8.88, 0.05, 18.81], [-2.95, 2.88, 7.17], [-4.42, 1.41, 7.42], [-2.95, 0.85, 9.0], [-2.95, 3.04, 9.3], [-4.42, 2.54, 10.91], [-2.95, 0.9, 11.22], [-4.42, 0.39, 12.81], [-4.42, 2.6, 13.13], [-2.95, 2.09, 14.73], [-4.41, 0.45, 15.05], [-2.95, -0.04, 16.66], [-2.96, 2.16, 16.98], [-4.46, 1.69, 18.57], [-5.88, -0.11, 18.89], [-10.32, -0.96, 7.17], [-1.47, 1.41, 7.42], [-10.32, -3.0, 9.0], [-10.32, -0.81, 9.3], [-1.47, 2.54, 10.91], [-10.32, -2.94, 11.22], [-1.47, 0.39, 12.81], [-1.47, 2.6, 13.13], [-10.32, -1.75, 14.72], [-1.48, 0.45, 15.04], [-1.48, 3.8, 16.61], [-10.34, -1.69, 16.94], [-1.47, 1.68, 18.4], [-2.87, 0.07, 19.0], [-7.37, -0.96, 7.17], [-8.84, -2.44, 7.42], [-8.84, 0.85, 9.0], [-7.37, -0.81, 9.3], [-8.84, -1.31, 10.91], [-8.84, 0.9, 11.22], [-10.32, 0.39, 12.81], [-8.84, -1.24, 13.13], [-7.37, -1.75, 14.71], [-10.32, 0.46, 15.03], [-8.85, -0.03, 16.6], [-7.36, -1.68, 16.93], [-8.84, -2.14, 18.48], [-1.49, 3.85, 18.86], [-9.34, -2.02, 33.21], [-1.31, 0.97, 32.92], [-8.34, 0.54, 32.77], [-3.59, 0.12, 32.08], [-5.7, 1.53, 32.11], [-10.78, -0.37, 32.09], [-6.34, -0.91, 32.26], [-3.03, 2.52, 31.77], [-8.37, -1.67, 31.11], [-10.79, -2.57, 30.82], [-7.55, 0.84, 30.26], [-5.15, -0.46, 30.17], [-9.73, 0.03, 29.88], [-4.56, 1.95, 29.95], [-2.62, 0.48, 29.67], [-1.62, 3.05, 29.62], [-7.11, -1.19, 28.85], [-9.51, -2.09, 28.65], [-6.04, 1.39, 28.19], [-1.33, 0.97, 27.66], [-3.44, 2.37, 27.66], [-8.6, 0.44, 27.66], [-4.08, -0.07, 27.65], [-11.16, -0.49, 27.13], [-6.21, -0.85, 26.64], [-8.62, -1.78, 26.44], [-5.28, 1.71, 25.69], [-2.83, 0.41, 25.62], [-7.44, 0.87, 25.38], [-2.34, 2.8, 25.39], [-10.62, -2.49, 25.14], [-9.64, 0.07, 25.06], [-4.77, -0.29, 24.23], [-7.23, -1.25, 24.15], [-3.78, 2.2, 23.54], [-9.35, -2.02, 23.13], [-11.48, -0.59, 23.19], [-6.31, 1.31, 23.15], [-1.94, 0.71, 23.23], [-8.8, 0.34, 22.58], [-4.07, -0.17, 21.69], [-6.56, -0.74, 21.91], [-2.76, 2.49, 21.13], [-0.73, 1.16, 21.21], [-4.87, 1.72, 20.56], [-10.4, -0.35, 21.05], [-8.45, -1.84, 20.6], [-7.26, 1.34, 20.58]], "largest_force_eV_per_A": 0.045}, "run_times": ["structure search with the learned potential PET-MAD and D3 (104 atoms): 235 s on 16 vCPUs (AMD EPYC).", "r²SCAN+rVV10 relaxation of a slab in our DFT code, 7 runs (48 to 104 atoms): 69 to 401 s each on 16 vCPUs (Intel Xeon).", "r²SCAN+rVV10 single point of a slab in our DFT code, 7 runs (48 to 104 atoms): 75 to 368 s each on 16 vCPUs (Intel Xeon)."]}